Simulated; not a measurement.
{"formula": "CsKZrSe3", "space_group": "C2/c", "property": "effective masses", "method": {"name": "r²SCAN+rVV10 without spin–orbit coupling or phonons, as the bare bands' conductivity masses, averaged over each edge's carriers at 300 K", "program": "The DFT code and BoltzTraP2 26.3.1", "known_error": "In our tests against HSE06 with spin–orbit coupling, r²SCAN's mean masses were 8% off for the electrons of 12 semiconductors and 13% off for the holes of nine, which were mostly too light."}, "notes": ["A carrier's mass is the harmonic mean over directions.", "The distance to the next band is the least at one k-point, among the states within 0.1 eV of the edge.", "Values are capped at 50 mₑ. A heavier mass is only rough, and the interpolation's noise can make it far too light.", "Coordinates of k are in the reciprocal axes of the conventional cell.", "The remaining notes are on the crystal's structure and ground state.", "The gap in r²SCAN+rVV10 is typically 20 to 30% too narrow, by our tests."], "structure": {"cell": {"a": 7.657, "b": 15.474, "c": 7.197, "beta": 104.1}, "sites": [["Cs", "4e", 0, 0.254, 0.25], ["K", "4e", 0, 0.5893, 0.25], ["Zr", "4e", 0, 0.9527, 0.25], ["Se", "4e", 0, 0.7911, 0.25], ["Se", "8f", 0.2222, 0.0445, 0.5053]], "relaxed_in": "r²SCAN+rVV10", "starting_structure": "a calculated one from the Alexandria database"}, "values": {"electron_mass_mₑ": 1.9, "electron_masses_by_direction_mₑ": {"at 7° from [10−1]": 1.1, "at 3° from [101]": 3.0, "along b": 3.6}, "electron_density_of_states_mass_mₑ": 3.0, "effective_density_of_conduction_states_at_300_K_per_cm3": 1.3e+20, "conduction_bottom_at": "near k = (0.24, 1, 0.3)", "distance_to_the_next_conduction_band_eV": 0.26, "hole_mass_mₑ": 1.3, "hole_masses_by_direction_mₑ": {"at 14° from [10−1]": 0.65, "at 10° from [101]": 1.3, "along b": "over 50"}, "hole_density_of_states_mass_mₑ": 2.3, "effective_density_of_valence_states_at_300_K_per_cm3": 8.5e+19, "valence_top_at": "Γ", "distance_to_the_next_valence_band_eV": 0.08}, "ground_state": {"method": "r²SCAN+rVV10", "program": "dft", "energy_above_hull_meV_per_atom": 26, "magnetic_order": "none"}, "notes_on_the_results": {"notes": ["Holes, whose edge lies at Γ: 0.65 mₑ at 14° from [10−1], 1.32 at 10° from [101] and 85 along b, with a harmonic mean of 1.30. Their density-of-states mass, with all bands and valleys, is 2.25 mₑ. At the edge's own wavevector, the next band lies 0.16 eV lower. Among the states within 0.1 eV of the edge, that vertical distance falls to about 0.08 eV."]}, "run_times": {"this_property": ["r²SCAN+rVV10 single point with band energies, 6 runs (12 atoms, 24 k-points): from 7 s (bands at 46 k-points) to 57 s (bands at 286 k-points) on 16 vCPUs, summing to 3.0 min.", "r²SCAN+rVV10 single point with band energies (12 atoms, 24 k-points, bands at 1 k-point): 19 s on 4 vCPUs (Intel Xeon).", "BoltzTraP2, band interpolation and Boltzmann transport (12 atoms, 5 bands, 671 irreducible k-points): 19 s on 4 vCPUs (AMD EPYC).", "Together these used 50 vCPU-minutes."]}}